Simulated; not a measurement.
{"formula": "MgZn2TeO6", "space_group": "C2/c", "property": "band gap", "method": {"name": "HSE06, without phonons or spin–orbit coupling, but for the values that name the coupling", "program": "dft", "known_error": "In our tests on 31 oxides and halides of Zn, Cd, Ga, In, Ge, Sn or Sb, HSE06's gap was nearly always narrower than the measured one, by 0.55 eV on average."}, "notes": ["The change that spin–orbit coupling makes to the gap is from HSE06 made self-consistent with it.", "Coordinates of k are in the reciprocal axes of the conventional cell."], "caution": "The crystal's structure or ground state is in some doubt; see the notes after the results.", "values": {"band_gap_eV": 3.64, "gap_type": "indirect", "valence_top_at": "zone-boundary point k = (1, 0, 0)", "conduction_bottom_at": "Γ", "least_direct_gap_eV": 3.83, "least_direct_gap_at": "Γ", "band_gap_with_spin_orbit_eV": 3.64, "least_direct_gap_with_spin_orbit_eV": 3.84}, "structure": {"cell": {"a": 10.676, "b": 8.865, "c": 5.637, "beta": 110.11}, "sites": [["Mg", "4e", 0, 0.0944, 0.25], ["Zn", "8f", 0.2052, 0.4227, 0.1463], ["Te", "4e", 0, 0.7435, 0.25], ["O", "8f", 0.0877, 0.2493, 0.1061], ["O", "8f", 0.1054, 0.089, 0.6781], ["O", "8f", 0.1362, 0.4029, 0.7661]], "relaxed_in": "r²SCAN", "starting_structure": "a calculated one from the Alexandria database"}, "ground_state": {"method": "r²SCAN", "program": "dft", "energy_above_hull_meV_per_atom": 89, "band_gap_eV": 2.42, "band_gap_with_spin_orbit_eV": 2.42, "magnetic_order": "none"}, "notes_on_the_results": {"notes": ["The remaining notes are on the crystal's structure and ground state.", "The crystal lies 89 meV per atom above another structure of this formula, one built by analogy with a form of Zn₂CoTeO₆, in space group C2/c too but with its atoms arranged differently."]}, "run_times": {"this_property": ["HSE06 single point with band energies, 2 runs (20 atoms): 11 s (18 k-points, bands at 1 k-point) and 22 s (36 k-points, bands at 5 k-points) on 16 vCPUs (AMD EPYC).", "HSE06+SOC single point with band energies (20 atoms, 18 k-points, bands at 1 k-point): 49 s on 32 vCPUs (AMD EPYC).", "Together these used 35 vCPU-minutes."]}}